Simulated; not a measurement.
{"formula": "BaWO4", "space_group": "P2_1/m", "property": "large polarons", "method": {"name": "r²SCAN, by Fröhlich's model and Feynman's solution of it, from the band masses, the Born charges and the vibrations at Γ", "program": "dft", "known_error": "In our tests on six simple semiconductors and halides, the electrons' coupling lay within 20% of the value that follows from measurements in five (listed by Devreese, arXiv:cond-mat/0004497) and was half of it in CuCl (whose measured phonon we took from memory), and holes, edges of d or f bands and compounds of Pb, Bi or Po weren't tested."}, "notes": ["The values leave out spin–orbit coupling.", "The remaining notes are on the crystal's structure and ground state.", "The gap in r²SCAN is typically 20 to 30% too narrow, by our tests."], "caution": "Some of these results are doubtful; see the notes after them.", "structure": {"cell": {"a": 4.336, "b": 5.689, "c": 7.541, "beta": 105.26}, "sites": [["Ba", "2e", 0.3186, 0.25, 0.6908], ["W", "2e", 0.1696, 0.25, 0.1836], ["O", "2a", 0, 0, 0], ["O", "2e", 0.5718, 0.25, 0.167], ["O", "4f", 0.1888, 0.0237, 0.3563]], "relaxed_in": "r²SCAN", "starting_structure": "a calculated one from the Materials Project"}, "values": {"electron_frohlich_coupling": null, "electron_polaron_binding_meV": null, "electron_polaron_mass_m_e": null, "hole_frohlich_coupling": null, "hole_polaron_binding_meV": null, "hole_polaron_mass_m_e": null, "mean_longitudinal_polar_phonon_meV": null}, "ground_state": {"method": "r²SCAN", "program": "dft", "energy_above_hull_meV_per_atom": 85, "magnetic_order": "none"}, "notes_on_the_results": {"notes": ["A vibration at Γ is imaginary, at 63i cm⁻¹, so the crystal would distort. That vibration's kinetic energy is 88% O and 11% Ba. The model can't be solved with that vibration. ε∞, which doesn't depend on the vibrations, is 4.19.", "The remaining notes are on the crystal's structure and ground state.", "The crystal lies 85 meV per atom above another structure of this formula, one from the Materials Project in space group I4_1/a."]}, "run_times": {"this_property": ["r²SCAN DFPT Γ-point phonons, permittivity and Born charges with their ground state (12 atoms, 90 k-points, further k-points of its own for the field's response): 19 s on 16 vCPUs (AMD EPYC).", "r²SCAN single point with band energies (12 atoms, 48 k-points, bands at 105 k-points): 5 s on 16 vCPUs (AMD EPYC).", "Together these used 6.4 vCPU-minutes."]}}